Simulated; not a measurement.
{"formula": "Y2Pd2Al", "space_group": "Immm", "property": "orbital make-up of the electronic states", "method": {"name": "r²SCAN, with Löwdin's projections of the states", "program": "our DFT code", "known_error": "In our tests on 61 crystals, our DFT code and VASP agreed within 0.05 eV on a centre and 1 point on a share nine times in ten, but another choice of orbitals often changes a share by 10 to 60% of itself, and typically moves a centre by 0.1 eV, or by 0.3 for an early metal's d and 0.7 for a metal's p."}, "notes": ["Our DFT code projects the states on free atoms' orbitals, made orthogonal by Löwdin's method, and our own script averages over energy, so counts and shares are approximate.", "A shell's centre is the mean energy of the middle 80% of its filled states, over all its element's atoms, and its marks are the means around their 10% and 90% points. Its count includes its share of the bonds, so a formally empty shell has one too.", "Energies are from the Fermi level, and states are counted down to −12 eV, or −17 for Y 4d and Al 3p. A shell may have gaps between its marks, so its centre is a mean and needn't be a level. Weight in a distant band can pull a mark far out, and the centre too.", "Densities of states are of both spins, and are converged to about 5%, except beside narrow peaks and in dips. Those at the Fermi level are averaged over about 0.1 eV, so beside a steep edge they take in its tail.", "The rest of the states lies in shells that aren't named, such as most elements' outer s, or in no orbital, as between the atoms. Most metals' empty p shells aren't projected on, so their neighbours' counts and shares take in part of that weight.", "The d shell of Y is wide enough to take in part of the neighbours' states, so its weight in the filled states and at the Fermi level can be too high."], "values": {"filled_shells": {"Y 4d": {"electrons_per_atom": 1.9, "centre_eV": -2.31, "lower_mark_eV": -5.0, "upper_mark_eV": -0.3}, "Pd 4d": {"electrons_per_atom": 9.3, "centre_eV": -3.69, "lower_mark_eV": -4.7, "upper_mark_eV": -2.5}, "Al 3p": {"electrons_per_atom": 2.5, "centre_eV": -2.39, "lower_mark_eV": -4.8, "upper_mark_eV": -0.3}}, "states_at_the_fermi_level_per_eV_per_atom": 0.57, "mean_states_per_eV_per_atom_in_ranges_from_the_fermi_level": {"−1.5 to 0 eV": 0.52, "−0.3 to 0 eV": 0.63, "0 to 0.3 eV": 0.68, "0 to 1.5 eV": 0.83}, "shares_at_the_fermi_level_percent": {"Y 4d": 48, "Al 3p": 26, "Pd 4d": 14, "the rest": 13}, "states_at_the_fermi_level_per_eV_per_atom_of_its_element": {"Y 4d": 0.67, "Pd 4d": 0.19, "Al 3p": 0.73}}, "structure": {"cell": {"a": 4.322, "b": 5.671, "c": 8.523}, "sites": [["Y", "4i", 0, 0, 0.2982], ["Pd", "4g", 0, 0.2595, 0], ["Al", "2b", 0, 0.5, 0.5]], "relaxed_in": "r²SCAN", "starting_structure": "a calculated one from the Alexandria database"}, "ground_state": {"method": "r²SCAN", "program": "our DFT code", "energy_above_hull_meV_per_atom": 24, "magnetic_order": "none"}, "notes_on_the_results": {"notes": ["Within 1.5 eV of the Fermi level the density of states, per eV and atom and averaged over about 0.1 eV, is highest (1.04) at +1.00 eV. Within 1.5 eV of the Fermi level it is lowest (0.38) at the lower end of that range."]}, "run_times": {"this_property": ["Our DFT code, r²SCAN single point with density of states (5 atoms, 10×10×10 k-mesh, 19×19×19 k-mesh for the density of states): 18 s on 16 vCPUs (AMD EPYC)."]}}